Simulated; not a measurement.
{"material": "amorphous Hf₅₉Si₂₉Y₁₂ oxide", "nominal_atomic_percent": {"Hf": 20.07, "O": 65.99, "Si": 9.86, "Y": 4.08}, "how_its_cells_were_made": "The learned potential PET-MAD-S 1.6 cooled 6 melts of about 100 atoms (starting temperature 4200 to 4500 K) at 93 to 99 K/ps, with its pressure corrected to DFT's, to 45% of their starting temperature, and then to 300 K in a few ps. VASP, in r²SCAN+rVV10 without spin, then relaxed each glass's atoms and volume at 0 K. Springs kept the hot anions from pairing. So fast a quench leaves more disorder than a real glass has, and the composition may really crystallise or unmix.", "cell": "Number 1 of 6. One cell's values scatter about the glass's.", "atoms_in_the_cell": {"Hf": 20, "O": 66, "Si": 10, "Y": 4}, "structure": {"method": "A learned potential's quench, last relaxed in r²SCAN+rVV10 by our DFT code.", "cubic_cell_side_angstrom": 10.951, "positions_angstrom": {"Hf": [[6.15, 3.03, 4.79], [2.8, 9.93, 8.15], [1.2, 7.42, 10.91], [1.18, 7.48, 5.98], [4.4, 5.08, 6.69], [10.36, 0.16, 7.54], [9.02, 0.85, 10.71], [2.81, 4.9, 1.16], [7.23, 0.0, 5.69], [3.82, 7.3, 9.09], [9.96, 9.5, 1.42], [3.75, 1.51, 2.43], [6.54, 8.13, 7.93], [2.48, 4.43, 4.23], [2.09, 9.7, 2.74], [9.99, 9.51, 4.77], [10.67, 3.74, 5.75], [10.68, 4.29, 0.22], [2.07, 2.11, 7.35], [10.05, 6.06, 3.08]], "O": [[2.97, 5.5, 8.26], [8.1, 7.61, 9.15], [7.71, 2.38, 0.14], [10.49, 7.54, 4.67], [9.19, 1.09, 8.76], [5.63, 7.45, 9.89], [9.49, 4.53, 1.87], [3.09, 6.04, 2.97], [10.94, 10.14, 3.19], [10.84, 10.71, 0.02], [8.46, 9.67, 10.63], [9.15, 4.32, 9.87], [6.78, 3.58, 8.83], [5.31, 10.38, 5.33], [0.75, 5.84, 1.41], [7.53, 7.09, 6.38], [4.98, 7.5, 4.42], [8.35, 5.81, 4.29], [7.0, 4.86, 0.24], [6.55, 4.68, 6.02], [4.28, 1.83, 0.52], [2.43, 8.08, 7.38], [9.1, 7.69, 2.22], [4.6, 9.16, 8.27], [8.87, 0.26, 1.77], [1.25, 0.5, 8.41], [2.03, 3.47, 5.89], [9.3, 0.16, 5.86], [4.5, 1.84, 4.54], [4.45, 4.33, 4.8], [7.38, 1.58, 4.28], [1.3, 3.52, 8.54], [3.04, 6.43, 10.84], [4.69, 4.39, 1.24], [6.46, 8.82, 1.84], [6.66, 3.62, 2.81], [3.29, 0.46, 9.58], [1.7, 3.57, 0.21], [0.68, 5.73, 7.03], [7.22, 9.85, 7.36], [5.68, 1.28, 9.15], [0.54, 5.11, 4.29], [0.23, 1.93, 6.61], [2.22, 0.49, 1.66], [7.98, 9.46, 4.49], [4.43, 3.19, 7.62], [5.27, 0.22, 2.49], [3.26, 0.5, 6.62], [3.8, 9.08, 1.92], [9.89, 2.94, 4.24], [0.5, 9.48, 6.19], [0.95, 8.57, 1.54], [6.43, 6.22, 2.17], [2.31, 8.67, 9.78], [2.67, 3.28, 2.68], [6.46, 1.91, 6.66], [2.93, 0.08, 4.05], [2.93, 6.2, 5.49], [10.07, 9.29, 8.37], [5.31, 10.35, 0.04], [10.18, 7.92, 10.67], [5.1, 6.69, 7.48], [2.32, 8.23, 4.27], [10.38, 2.29, 0.42], [0.64, 5.76, 9.69], [9.12, 4.71, 6.53]], "Si": [[5.86, 2.47, 8.08], [3.5, 7.1, 4.16], [9.25, 8.67, 9.56], [1.37, 5.14, 8.38], [7.94, 5.6, 5.9], [7.69, 3.74, 10.18], [5.23, 9.83, 1.6], [4.06, 0.38, 5.18], [6.18, 4.72, 1.69], [4.71, 0.75, 10.33]], "Y": [[8.66, 2.35, 2.6], [6.99, 7.68, 3.76], [7.19, 7.34, 0.38], [1.43, 1.31, 10.75]]}}, "density": {"method": "The volume that VASP's r²SCAN+rVV10 gave after the learned potential's quench.", "known_error": "It was 4% from the measured density (root mean square) in 45 oxide glasses and dense films.", "g_per_cm3": 6.65}, "thermal_conductivity": {"method": "Calculated by the harmonic theory of Allen and Feldman, in r²SCAN+rVV10 without spin, by our plane-wave PAW DFT code. That relaxed the cell's atoms again at its volume, to 0.003 eV/Å, and found its force constants by perturbation theory, at 500 eV and Γ. They were interpolated to 4×4×4 wavevectors, with the long-ranged forces of the Born charges. A mode's diffusivity sums its couplings to the others by the heat flux, and we gave that sum's delta function a Gaussian's standard deviation of 1.2 meV, which is four spacings of the lower half of the modes. The modes have Bose–Einstein statistics, and the structure is frozen at every temperature. Anharmonicity, the long free paths of sound waves, any electrons' heat and a film's interfaces are left out.", "known_error": "It usually reads low, and it failed its check on films. For about 55 bulk oxide glasses at room temperature, it gave a median 0.8 of the measured value, and 0.65 to 1.1 for eight in ten. About a quarter of those were measured as diffusivities, which we multiplied by our own heat capacities. For 19 oxide and nitride films the median was 0.8 too, but that range was 0.5 to 1.6, and it predicted the changes between one laboratory's films no better than assuming none. In–Zn and In–Ga–Zn oxides read 0.45 to 0.75, and no oxide of Hf or Zr could be checked. Other temperatures are nearly unchecked, and the cold values can be much lower still, as Si₃N₄'s was at 100 K.", "at_300_k_w_per_m_k": 0.675, "along_x_y_and_z_at_300_k_w_per_m_k": [0.651, 0.688, 0.686], "by_temperature_w_per_m_k": {"100 K": 0.343, "150 K": 0.466, "200 K": 0.558, "250 K": 0.625, "300 K": 0.675, "400 K": 0.74, "500 K": 0.778, "600 K": 0.802}}, "dielectric_response": {"method": "Perturbation theory in r²SCAN+rVV10 by our DFT code, on a shifted 2×2×2 mesh, with the ions' part from the harmonic modes at Γ. One soft mode can dominate that part in a cell.", "known_error": "These weren't themselves checked against measurements. In 356 oxide cells both constants were a median 2% above those of a method in VASP, whose static constant erred by about 25% against measured oxides. That one was 1.6 to 1.8 times too high for five of nine films with much La or Zr, and only 0.4 to 0.6 of the four highest measured constants, those of Nb₂O₅, SrTa₂O₆, LaLuO₃ and a bismuth borate.", "electronic_dielectric_constant": 3.55, "static_dielectric_constant": 12.4, "mean_born_charges_e": {"Hf": 4.77, "O": -2.21, "Si": 3.49, "Y": 3.92}}, "run_times": ["r²SCAN+rVV10 relaxation, perturbation theory with a field and Allen–Feldman sums in our DFT code (100 atoms): 731 s on 16 vCPUs (AMD EPYC)."]}